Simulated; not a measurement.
{"property": "XPS core-level shifts at a defect", "host": "monoclinic ZrO₂", "formula": "ZrO2", "space_group": "P2_1/c", "defect": "Cl on a site of O next to La on a site of Zr", "symbol": "Cl_O–La_Zr(+2)", "charge": 2, "series": ["Core-level shifts of Cl in monoclinic ZrO₂", "Core-level shifts of the host's atoms around a guest on a site of O next to La on a site of Zr in monoclinic ZrO₂"], "method": "Every value is calculated by DFT, and not measured, in the plane-wave PAW program VASP 6.6.1. The cell has 144 sites, on a lattice from r²SCAN in our DFT code, with one mean-value k-point, a cutoff of 410 eV and the PAW files Cl_GW, La, O and Zr_sv. The start is the lowest state of this charge in an earlier search of many sites, shapes and spins, in r²SCAN and HSE06. Its relaxation is in the meta-GGA r²SCAN, as a closed shell. That state's bonds, charges and core levels are used to choose at most three atoms, within 5.5 Å of the defect. On that structure, r²SCAN, the screened hybrid HSE06 and the GGA PBEsol give each one's binding energy as the difference of two total energies (ΔSCF), without and with a whole core hole. Its electron leaves the cell, the valence electrons relax, and the atoms and the other core electrons are held. The hole has no spin, and there is no spin–orbit coupling. Such an energy holds a constant of the PAW file, so only its shift is given, from a reference in the same supercell. Our own code aligns each cell with the perfect one by its far atoms' core levels, and takes out the potential of a charged defect's images, as Kumagai and Oba's point charges (Phys. Rev. B 89, 195205) in the crystal's calculated static permittivity. Bader charges are from critic2, with the smooth valence density summed in the whole density's basins, so they can differ from all-electron ones. The warm-ups start from neutral atoms' density, which in a charged cell draws a harmless warning from VASP's mixer (BRMIX).", "definitions": "A positive shift is to a higher binding energy. It's that between two peaks of one sample, with one Fermi level, in the limit of few defects. A defect that moves the Fermi level also moves all the peaks together, which isn't counted. A charged defect's own potential is counted, with no screening by free carriers or by a nearby defect of the other sign. The initial-state part is from the Kohn–Sham core level in the ground state, and the screening part is the rest, which is negative where the electrons screen the hole better than at the reference. The final state is the one that an SCF with a closed shell reached, and there are no satellites, widths or intensities. Few atoms lie beside a dilute defect, so a shift doesn't show that its peak could be seen. A small v is a vacancy.", "lab_check": "This method missed its lab check, whose mark was a mean miss of 25%. On 36 shifts of a host's atom with one or two known bonds changed, r²SCAN's mean miss was 0.63 eV, or 56% of the measured shifts' mean size (59% in HSE06 and 52% in PBEsol). Of the 34 that were measured at 0.3 eV or more, it gave 33 the right sign and 1 almost no shift, but it gave the smaller shift of Si–H in silicon the wrong sign. All are lines of O, C, Si, Ge or As, so no metal's line was checked, and none was measured at a lone defect in a bulk crystal. They are of the same bond at a surface, at an interface or in a film, where its strain, screening and charge differ. Our shift was too large in 13 of the 14 where our defect was charged (mostly O–H), and too small in 15 of the 22 where it was neutral. On 6 shifts between two forms of a guest, mostly in heavily doped or implanted samples, r²SCAN's mean miss was 2.55 eV (89%), with every sign right. Most of that miss is from two shifts in SiO₂ between forms of opposite charge, which it made about 2.5 times too large.", "known_error": "In our tests in r²SCAN, a cell about twice as large moved 35 shifts at 16 charged defects by a mean 0.02 eV (1.5% of their mean size) and at most 0.08, and 12 shifts at 6 neutral ones by a mean 0.04 eV (6%) and at most 0.15, at a deep defect in silicon. A cutoff of 600 eV with harder PAW files for the light elements moved 20 shifts by a mean 0.01 eV (0.7%). Like atoms' core levels in the perfect cells differ by up to 0.04 eV, and mostly by under 0.01, so a shift of under 0.1 eV means little. Searching 61 defects again, with three times the random moves, found a lower state at 7 of their 183 stable charges (4%).", "notes": ["La's own line isn't given, as charge that falls into its 4f shell splits that line."], "lines": [{"line": "Cl 2p", "atom": "Cl2", "which": "the defect's own Cl", "neighbours_in_r²SCAN": "2 O at 1.81 to 2.05 Å, 3 Zr at 2.51 to 3.23 Å and 1 La at 2.85 Å", "Bader_charge_in_r²SCAN_e": 0.01, "against": "the line of Cl_O(+1) in the same crystal", "shift_eV": {"r²SCAN": 2.02, "HSE06": 2.28, "PBEsol": 1.92}, "agreement_between_methods": "The three methods agree on the sign. They span 0.36 eV, or 17% of their mean size.", "parts_in_r²SCAN_eV": {"initial_state": 2.53, "screening": -0.51}, "alignment_and_images_included_in_r²SCAN_eV": 0.24, "reference_sites_in_r²SCAN": [{"neighbours": "5 Zr at 2.43 to 3.29 Å and 9 O at 2.64 to 3.04 Å", "Bader_charge_e": -0.68}]}, {"line": "O 1s", "atom": "O3", "which": "the O whose bonds the defect changes most, or one of several such, which is on or near a site of its own, 1.8 Å from the nearest part of the defect", "neighbours_in_r²SCAN": "1 Cl at 1.81 Å, 2 Zr at 2.20 to 2.27 Å and 1 La at 2.43 Å", "Bader_charge_in_r²SCAN_e": -0.99, "against": "the line of O on the same kind of site in the perfect crystal", "shift_eV": {"r²SCAN": 1.67, "HSE06": 1.76, "PBEsol": 1.59}, "shift_from_the_mean_line_of_all_its_sites_eV": {"r²SCAN": 1.45, "HSE06": 1.51, "PBEsol": 1.37}, "agreement_between_methods": "The three methods agree on the sign. They span 0.17 eV, or 10% of their mean size.", "parts_in_r²SCAN_eV": {"initial_state": 2.2, "screening": -0.53}, "alignment_and_images_included_in_r²SCAN_eV": 0.46, "reference_sites_in_r²SCAN": [{"share": 0.5, "neighbours": "4 Zr at 2.15 to 2.27 Å", "Bader_charge_e": -1.36, "shift_from_the_mean_eV": 0.22}, {"is_this_atom's": true, "share": 0.5, "neighbours": "3 Zr at 2.05 to 2.16 Å", "Bader_charge_e": -1.3, "shift_from_the_mean_eV": -0.22}]}, {"line": "Zr 3d", "atom": "Zr10", "which": "the Zr whose bonds the defect changes most, or one of several such, which is on or near a site of its own, 2.4 Å from the nearest part of the defect", "neighbours_in_r²SCAN": "6 O at 2.01 to 2.22 Å and 1 Cl at 2.51 Å", "Bader_charge_in_r²SCAN_e": 2.59, "against": "the line of Zr in the perfect crystal", "shift_eV": {"r²SCAN": 0.57, "HSE06": 0.61, "PBEsol": 0.53}, "agreement_between_methods": "The three methods agree on the sign. They span 0.08 eV, or 14% of their mean size.", "parts_in_r²SCAN_eV": {"initial_state": 0.62, "screening": -0.05}, "alignment_and_images_included_in_r²SCAN_eV": 0.45, "reference_sites_in_r²SCAN": [{"neighbours": "7 O at 2.05 to 2.27 Å", "Bader_charge_e": 2.66}]}], "structure_in_r²SCAN": {"shape": "One La lies on a 7-fold site of Zr, with 6 O at 2.23 to 2.50 Å and 1 Cl at 2.85 Å. One Cl lies between the sites, with 2 O at 1.81 to 2.05 Å, 3 Zr at 2.51 to 3.23 Å and 1 La at 2.85 Å. A 3-fold site of O is empty, 2.18 Å from the La and 1.70 Å from the Cl. Those two atoms are 2.85 Å apart. The empty site of O is of kind 2 of 2, which has 3 Zr at 2.05 to 2.16 Å in the perfect crystal.", "largest_force_eV_per_Å": 0.03, "triplet_above_the_closed_shell_at_this_structure_and_k_point_eV": 2.93, "nearest_and_most_shifted_atoms": {"columns": "atom, x, y and z (Å from the defect's middle), Bader charge (e), and initial-state shift (eV; Cl 2p, O 1s and Zr 3d) from its own site in the perfect crystal, or for one of the defect's own atoms from its reference", "rows": ["La1 0.767 -1.393 0.116 +2.12 –", "Cl2 -0.385 1.032 -0.836 +0.01 +2.53", "O3 -0.115 -0.394 -1.920 -0.99 +2.20", "O4 -0.913 2.914 -0.200 -1.14 +1.25", "O5 -1.308 -2.117 -0.244 -1.31 +0.16", "O6 1.646 -2.821 1.593 -1.34 +0.23", "O7 2.003 -2.822 -1.232 -1.34 +0.29", "Zr8 0.438 1.119 2.778 +2.62 +0.42", "O9 1.855 -0.019 1.730 -1.36 +0.37", "Zr10 -2.477 1.491 0.480 +2.59 +0.62", "O11 -1.381 1.991 2.220 -1.32 +0.59", "O12 2.421 0.035 -1.096 -1.35 +0.12", "O13 -0.380 2.293 -3.066 -1.29 +0.21", "Zr14 1.377 1.113 -2.735 +2.65 +0.54", "O15 -0.749 -0.510 3.189 -1.32 +0.42", "O16 -2.920 -0.029 -0.972 -1.34 +0.37", "O17 -3.227 -0.090 1.652 -1.35 +0.57", "O18 -3.284 2.532 -1.186 -1.35 +0.56", "O19 -3.810 2.629 1.459 -1.32 +0.79", "O20 1.060 2.523 4.093 -1.33 +0.58"]}, "references": {"Cl_O(+1)": "One Cl lies 0.68 Å from a 3-fold site of O, with 3 Zr at 2.43 to 2.63 Å and 9 O at 2.64 to 3.04 Å. The site of O that holds Cl is of kind 2 of 2, which has 3 Zr at 2.05 to 2.16 Å in the perfect crystal."}, "primitive_cell_Å": ["5.1534 0.0000 -0.0098", "0.0000 5.2249 0.0000", "-0.8617 0.0000 5.2606"], "supercell_matrix": [[-1, -2, -1], [1, -2, 1], [-2, 1, 1]], "nearest_image_Å": 12.5}, "run_times": ["r²SCAN relaxation in VASP, with core levels and a triplet's single point, 2 runs (144 atoms): 2,150 to 2,804 s each on 16 vCPUs (AMD EPYC, Intel Xeon).", "r²SCAN relaxation of the perfect cell in VASP, with core levels and Bader charges (144 atoms): 405 s on 16 vCPUs (AMD EPYC).", "r²SCAN single point in VASP, and its Bader charges in critic2, 3 runs (144 atoms): 273 to 341 s each on 16 vCPUs (AMD EPYC).", "r²SCAN single points without a core hole and with each, in VASP, from a semilocal warm-up, 4 runs (144 atoms): 319 to 986 s each on 16 vCPUs (AMD EPYC, Intel Xeon).", "HSE06 single point without a core hole, in VASP, from a semilocal warm-up, 3 runs (144 atoms): 642 to 1,351 s each on 16 vCPUs (AMD EPYC, Intel Xeon).", "HSE06 single point with a core hole, in VASP, from a semilocal warm-up, 7 runs (144 atoms): 1,143 to 1,751 s each on 16 vCPUs (AMD EPYC).", "PBEsol single points without a core hole and with each, in VASP, from a semilocal warm-up, 4 runs (144 atoms): 167 to 634 s each on 16 vCPUs (AMD EPYC, Intel Xeon).", "PBEsol single point without a core hole, in VASP, from a semilocal warm-up (144 atoms): 140 s on 16 vCPUs (AMD EPYC)."]}